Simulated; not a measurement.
{"material": "amorphous As₁₃Sb₁₀Te₅₃Se₂₄", "nominal_atomic_percent": {"As": 13.0, "Sb": 10.0, "Se": 24.0, "Te": 53.0}, "how_its_cells_were_made": "A learned potential (a NEP) cooled 6 melts of about 100 atoms (starting temperature 1200 K) at 0.7 K/ps, under 0.3 GPa, and another, PET-MAD, annealed them. VASP, in r²SCAN+rVV10 without spin, then relaxed each glass's atoms and volume at 0 K. The melts were cooled under a load, which was chosen to bring six trial glasses near their measured densities. So fast a quench leaves more disorder than a real glass has, and the composition may really crystallise or unmix.", "cell": "Number 3 of 6. One cell's values scatter about the glass's.", "atoms_in_the_cell": {"As": 12, "Sb": 10, "Se": 23, "Te": 51}, "structure": {"method": "A learned potential's quench, last relaxed in r²SCAN+rVV10 by our DFT code.", "cubic_cell_side_angstrom": 14.68, "positions_angstrom": {"As": [[9.09, 1.59, 12.14], [12.63, 0.91, 11.71], [9.12, 12.62, 12.7], [2.48, 10.12, 2.9], [1.83, 1.42, 11.47], [7.83, 0.4, 8.55], [13.55, 11.59, 3.14], [1.84, 7.51, 10.81], [8.99, 4.04, 11.16], [12.81, 12.35, 5.96], [5.44, 1.74, 3.43], [9.63, 7.47, 6.97]], "Sb": [[11.51, 3.18, 3.31], [4.76, 2.66, 14.11], [6.03, 8.81, 13.93], [5.78, 5.61, 11.59], [2.3, 5.9, 13.94], [13.75, 6.55, 2.57], [3.25, 4.57, 3.06], [3.4, 8.43, 7.45], [6.64, 13.39, 0.75], [3.24, 10.62, 12.37]], "Se": [[2.51, 3.51, 0.56], [5.15, 9.14, 11.46], [13.82, 11.1, 7.84], [8.43, 0.46, 14.41], [3.14, 2.19, 4.27], [10.02, 0.07, 10.6], [4.89, 6.39, 14.35], [1.6, 6.95, 1.56], [7.78, 4.85, 13.11], [1.41, 8.78, 12.87], [14.32, 6.63, 10.25], [11.56, 12.35, 13.13], [7.11, 4.05, 9.73], [11.26, 2.22, 13.18], [10.49, 9.55, 7.76], [1.42, 10.27, 5.07], [5.84, 4.0, 2.69], [8.17, 11.23, 14.39], [4.57, 0.67, 1.46], [13.65, 3.92, 1.93], [4.25, 10.48, 0.12], [1.93, 9.44, 9.4], [3.83, 3.94, 11.81]], "Te": [[9.53, 3.65, 1.27], [1.15, 3.26, 7.4], [11.24, 7.58, 11.0], [6.01, 11.1, 3.2], [11.16, 5.97, 4.14], [10.33, 9.8, 1.57], [12.37, 6.73, 0.03], [4.79, 7.38, 4.22], [6.52, 1.49, 6.49], [0.58, 13.0, 14.54], [14.22, 4.75, 12.0], [0.15, 3.58, 4.75], [13.43, 2.77, 9.97], [8.9, 11.46, 6.19], [0.27, 12.06, 11.28], [12.79, 0.65, 1.7], [6.38, 11.78, 8.87], [13.13, 8.72, 7.19], [8.29, 9.43, 3.96], [3.69, 4.14, 6.59], [11.5, 12.79, 1.97], [10.78, 13.77, 6.92], [12.66, 1.25, 7.32], [12.99, 5.24, 6.22], [3.79, 5.97, 8.75], [6.87, 13.23, 4.92], [1.09, 7.82, 5.81], [5.41, 13.22, 11.04], [0.71, 14.24, 2.39], [9.0, 3.51, 6.05], [0.05, 1.26, 13.42], [8.64, 8.41, 11.35], [6.69, 5.7, 5.67], [6.2, 1.26, 10.46], [6.75, 7.68, 2.28], [12.12, 9.37, 3.71], [12.25, 11.69, 10.64], [9.05, 11.01, 10.52], [9.72, 6.4, 1.3], [0.38, 10.38, 1.21], [3.61, 0.28, 13.07], [7.16, 7.35, 7.87], [3.25, 12.59, 3.17], [14.58, 14.24, 6.06], [4.0, 0.32, 7.26], [9.77, 2.23, 8.4], [4.4, 12.32, 6.93], [10.81, 5.89, 8.78], [8.26, 14.57, 2.75], [1.21, 14.18, 9.81], [12.02, 9.5, 13.91]]}}, "density": {"method": "The volume that VASP's r²SCAN+rVV10 gave after the learned potential's quench.", "known_error": "It was about 4% under the measured density in 32 chalcogenide glasses and films.", "g_per_cm3": 5.48}, "thermal_conductivity": {"method": "Calculated by the harmonic theory of Allen and Feldman, in r²SCAN+rVV10 without spin, by our plane-wave PAW DFT code. That relaxed the cell's atoms again at its volume, to 0.003 eV/Å, and found its force constants by perturbation theory, at 300 eV and Γ. They were interpolated to 4×4×4 wavevectors. The long-ranged forces of the Born charges are left out in this cell, where the filled and empty levels at that k-point, which may be a defect's, lie within 0.5 eV, and the levels there are smeared by 0.05 eV. A mode's diffusivity sums its couplings to the others by the heat flux, and we gave that sum's delta function a Gaussian's standard deviation of 0.3 meV, which is four spacings of the lower half of the modes. The modes have Bose–Einstein statistics, and the structure is frozen at every temperature. Anharmonicity, the long free paths of sound waves, any electrons' heat and a film's interfaces are left out.", "known_error": "It usually reads low, and it failed its check on changes. For about 35 chalcogenide glasses and films at room temperature, it gave a median of about 0.75 of the measured value, and 0.6 to 1.15 for eight in ten. Most bulk selenides read about 0.7, as did Ge₂Sb₂Te₅, the best-measured film, while one laboratory's films and two Te-rich glasses mostly read high. It followed the changes among bulk Ge–Ga–Se glasses, but among like tellurides it did worse than assuming none. Other temperatures are unchecked, and many such glasses soften or crystallise below 600 K.", "at_300_k_w_per_m_k": 0.152, "along_x_y_and_z_at_300_k_w_per_m_k": [0.157, 0.149, 0.149], "by_temperature_w_per_m_k": {"100 K": 0.143, "150 K": 0.148, "200 K": 0.15, "250 K": 0.151, "300 K": 0.152, "400 K": 0.152, "500 K": 0.153, "600 K": 0.153}}, "run_times": ["r²SCAN+rVV10 relaxation, perturbation theory and Allen–Feldman sums in our DFT code (96 atoms): 982 s on 16 vCPUs (AMD EPYC)."]}